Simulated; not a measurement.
{"material": "amorphous AlLuO₃ on InAs", "family": "amorphous insulators on silicon, germanium and other cubic channels", "design": {"channel": "InAs", "host": "Al", "guest": "Lu", "share": 0.5, "nitrogen": 0}, "what": "one cell of amorphous AlLuO₃", "formula": "Al22Lu22O66", "method": "Quenched from the melt with the learned potential PET-MAD, which also gave the vibrations, and relaxed with its cell in r²SCAN (our DFT code). The gap with vibrations is from one snapshot, so its difference from the gap at rest is noisy. A gap is at Γ. It passes over one filled level for every 20 anions, and up to as many empty ones that are spread over fewer than ten atoms. The optical permittivity is from r²SCAN in VASP.", "check_against_measurements": {"summary": "This method failed its check, against internal photoemission from one group on 12 channels and photoemission from seven groups on silicon. Between channels, a change in the insulator's conduction edge over the channel's valence edge was 0.68 eV off (root mean square), where 0.5 was allowed and predicting no change gives 0.70. A change of insulator was 0.69 eV off for electrons, against 0.64, and 0.87 for holes, against 0.92. Without silica, both were about twice as far off as predicting no change. Against internal photoemission, the conduction edges of insulators other than silica lay 0.5 eV too low on silicon, on average, and 0.5 eV too high on germanium. Barriers for holes were 0.7 eV too high on average, and Al₂O₃'s and HfO₂'s on silicon 0.9 to 2.3 eV too high. Nine of the alloy channels weren't compared, SiGe among them. The channel's gap, which the barrier for electrons subtracts, is unchecked, as are the density, the permittivity and the bonds.", "properties": {}}, "caveats": ["By our own rule, a cell is partly crystallised if its cations' strongest Bragg peak is over half a perfect crystal's. Glassy ones have 0.15 to 0.4 of it, and some lie between.", "The hybrid's gaps of these glasses can miss those of real films by about 2 eV either way. Silica's is 9.9 eV against a measured 8.9 (Afanas'ev and Stesmans, 2000)."], "quench_ps": 15.0, "partly_crystallised": false, "density_g_cm3": 6.652, "optical_permittivity_zz": 3.244, "gap_ev": {"r2scan": 4.157, "hse06": 5.334, "dielectric_dependent_pbe0": 6.631, "dielectric_dependent_pbe0_with_vibrations": 6.422}, "cations": {"Al": {"anions_around": 4.364, "median_bond_angstrom": 1.791}, "Lu": {"anions_around": 6.636, "median_bond_angstrom": 2.255}}, "largest_force_left_ev_angstrom": 0.013, "structure_from_learned_potential": {"lattice_angstrom": [[11.103, 0.0, 0.0], [0.0, 11.103, 0.0], [0.0, 0.0, 11.103]], "sites_fractional": [["Al", 0.7266, 0.2031, 0.4939], ["O", 0.6685, 0.5452, 0.9304], ["O", 0.5142, 0.1563, 0.2196], ["Al", 0.8012, 0.0111, 0.6852], ["O", 0.098, 0.3145, 0.385], ["O", 0.0134, 0.6364, 0.2747], ["O", 0.1867, 0.1896, 0.1768], ["Lu", 0.7058, 0.4181, 0.2784], ["O", 0.6168, 0.7955, 0.9383], ["O", 0.0765, 0.0224, 0.0556], ["O", 0.2071, 0.8872, 0.8189], ["O", 0.9008, 0.384, 0.2623], ["O", 0.82, 0.0685, 0.1805], ["O", 0.2574, 0.6313, 0.9286], ["Lu", 0.6515, 0.7272, 0.7526], ["Al", 0.1202, 0.2262, 0.8032], ["Lu", 0.201, 0.4614, 0.0218], ["O", 0.5999, 0.3469, 0.8243], ["Al", 0.8536, 0.6662, 0.2484], ["Lu", 0.9509, 0.8845, 0.4875], ["O", 0.8103, 0.7505, 0.5814], ["Al", 0.6815, 0.2474, 0.7344], ["Al", 0.4957, 0.0739, 0.0781], ["O", 0.2498, 0.1404, 0.7622], ["Lu", 0.1377, 0.7124, 0.8078], ["O", 0.7465, 0.3223, 0.0662], ["O", 0.5493, 0.1383, 0.7235], ["O", 0.0447, 0.6955, 0.64], ["O", 0.1191, 0.8354, 0.1881], ["Lu", 0.8732, 0.628, 0.9688], ["Lu", 0.4091, 0.2579, 0.8054], ["O", 0.4579, 0.2003, 0.9855], ["O", 0.5542, 0.7736, 0.5879], ["O", 0.8463, 0.9509, 0.9754], ["Al", 0.7027, 0.8971, 0.0317], ["Al", 0.3027, 0.9911, 0.743], ["O", 0.3318, 0.2816, 0.3858], ["Lu", 0.2313, 0.3705, 0.5488], ["O", 0.0011, 0.0123, 0.3468], ["O", 0.8219, 0.6098, 0.7794], ["O", 0.965, 0.2494, 0.0949], ["Lu", 0.5631, 0.3628, 0.0115], ["Al", 0.217, 0.3051, 0.2787], ["O", 0.2367, 0.5568, 0.6958], ["O", 0.7969, 0.7652, 0.1111], ["Al", 0.9245, 0.3459, 0.6389], ["Al", 0.4379, 0.671, 0.608], ["Lu", 0.9394, 0.9172, 0.175], ["Lu", 0.5405, 0.9799, 0.5637], ["O", 0.8837, 0.2489, 0.5206], ["Al", 0.0946, 0.1824, 0.0383], ["O", 0.4395, 0.7076, 0.0916], ["O", 0.0065, 0.1483, 0.8788], ["Lu", 0.8231, 0.1494, 0.9938], ["Al", 0.8972, 0.6338, 0.6409], ["Al", 0.8943, 0.3968, 0.1027], ["O", 0.0809, 0.3153, 0.6792], ["Al", 0.5863, 0.0222, 0.8252], ["O", 0.3348, 0.9752, 0.589], ["O", 0.5813, 0.8974, 0.3937], ["O", 0.3749, 0.961, 0.0825], ["O", 0.3203, 0.9377, 0.3469], ["O", 0.4398, 0.9557, 0.8183], ["O", 0.5992, 0.9266, 0.1547], ["O", 0.559, 0.1366, 0.4527], ["O", 0.445, 0.6708, 0.7735], ["O", 0.2608, 0.4356, 0.1986], ["O", 0.7412, 0.2267, 0.3384], ["O", 0.6558, 0.308, 0.5885], ["O", 0.9465, 0.9541, 0.6829], ["O", 0.8436, 0.8114, 0.3348], ["O", 0.6212, 0.535, 0.6633], ["Lu", 0.0117, 0.9523, 0.8751], ["O", 0.5657, 0.6693, 0.2914], ["Lu", 0.4515, 0.8249, 0.2503], ["Lu", 0.4153, 0.5346, 0.305], ["Lu", 0.663, 0.0444, 0.2954], ["O", 0.9992, 0.4863, 0.0135], ["O", 0.1753, 0.2879, 0.9412], ["Lu", 0.2191, 0.9971, 0.1941], ["Lu", 0.3957, 0.8072, 0.944], ["O", 0.7529, 0.0438, 0.5359], ["O", 0.8155, 0.3576, 0.7558], ["O", 0.3032, 0.7455, 0.5715], ["O", 0.7705, 0.1269, 0.7899], ["O", 0.1274, 0.7992, 0.4464], ["O", 0.404, 0.3574, 0.6369], ["O", 0.8036, 0.5463, 0.1389], ["Al", 0.4821, 0.237, 0.3593], ["Al", 0.2712, 0.875, 0.4809], ["O", 0.3009, 0.6902, 0.3022], ["O", 0.7901, 0.5749, 0.37], ["Lu", 0.9893, 0.4839, 0.394], ["O", 0.1695, 0.5308, 0.4615], ["Al", 0.7059, 0.4749, 0.7884], ["O", 0.6724, 0.9242, 0.7306], ["Al", 0.177, 0.6485, 0.5619], ["Al", 0.1471, 0.7257, 0.2951], ["Lu", 0.9374, 0.1961, 0.3128], ["Al", 0.537, 0.4246, 0.5632], ["O", 0.5466, 0.3831, 0.3938], ["O", 0.4445, 0.5523, 0.5053], ["O", 0.9276, 0.4929, 0.5775], ["O", 0.9988, 0.7587, 0.9154], ["Al", 0.3459, 0.5533, 0.8149], ["O", 0.5474, 0.4708, 0.1646], ["O", 0.6304, 0.0459, 0.9758], ["Lu", 0.6154, 0.6434, 0.0919], ["Lu", 0.679, 0.7318, 0.4363], ["O", 0.3779, 0.4299, 0.9045]]}, "structure_after_r2scan": {"lattice_angstrom": [[10.86, -0.126, 0.17], [-0.126, 11.344, -0.109], [0.17, -0.109, 11.147]], "sites_fractional": [["Al", 0.7203, 0.2046, 0.4908], ["O", 0.6723, 0.5432, 0.9377], ["O", 0.5128, 0.1521, 0.2169], ["Al", 0.7987, 0.0236, 0.6877], ["O", 0.099, 0.3034, 0.3714], ["O", 0.0241, 0.628, 0.2816], ["O", 0.2024, 0.1858, 0.1599], ["Lu", 0.7059, 0.4205, 0.2806], ["O", 0.6171, 0.7938, 0.9337], ["O", 0.0766, 0.0203, 0.0517], ["O", 0.1998, 0.8924, 0.816], ["O", 0.904, 0.3826, 0.2617], ["O", 0.8251, 0.0703, 0.1806], ["O", 0.2592, 0.6422, 0.9391], ["Lu", 0.6607, 0.7368, 0.7458], ["Al", 0.1132, 0.2249, 0.7977], ["Lu", 0.2063, 0.4626, 0.0235], ["O", 0.5906, 0.3556, 0.8224], ["Al", 0.866, 0.658, 0.2467], ["Lu", 0.9485, 0.9017, 0.4793], ["O", 0.8175, 0.7497, 0.5818], ["Al", 0.674, 0.2557, 0.7341], ["Al", 0.4717, 0.0937, 0.0733], ["O", 0.2442, 0.141, 0.7498], ["Lu", 0.1448, 0.7147, 0.8086], ["O", 0.7492, 0.3192, 0.0634], ["O", 0.5383, 0.1476, 0.726], ["O", 0.0579, 0.6725, 0.6427], ["O", 0.1139, 0.8337, 0.1876], ["Lu", 0.8775, 0.6181, 0.9662], ["Lu", 0.3965, 0.271, 0.8085], ["O", 0.4501, 0.216, 0.9857], ["O", 0.5583, 0.7775, 0.5868], ["O", 0.8371, 0.9516, 0.9742], ["Al", 0.6868, 0.9074, 0.0177], ["Al", 0.3013, 0.9948, 0.7453], ["O", 0.3274, 0.2549, 0.377], ["Lu", 0.228, 0.3281, 0.5377], ["O", 0.0144, 0.0209, 0.3337], ["O", 0.8204, 0.6094, 0.7739], ["O", 0.9743, 0.2508, 0.0939], ["Lu", 0.5671, 0.3756, 0.013], ["Al", 0.2245, 0.2966, 0.267], ["O", 0.2486, 0.5536, 0.7168], ["O", 0.8237, 0.7448, 0.1132], ["Al", 0.9188, 0.3487, 0.6319], ["Al", 0.4416, 0.6731, 0.6118], ["Lu", 0.9313, 0.9098, 0.1641], ["Lu", 0.5409, 0.98, 0.564], ["O", 0.8815, 0.252, 0.513], ["Al", 0.103, 0.1772, 0.0318], ["O", 0.4412, 0.7137, 0.0944], ["O", 0.0034, 0.1449, 0.8807], ["Lu", 0.8257, 0.1509, 0.9987], ["Al", 0.9016, 0.6313, 0.6348], ["Al", 0.8994, 0.3952, 0.1019], ["O", 0.0722, 0.3078, 0.6747], ["Al", 0.5817, 0.0388, 0.8258], ["O", 0.3358, 0.9622, 0.5937], ["O", 0.5844, 0.9009, 0.3946], ["O", 0.3754, 0.9648, 0.0944], ["O", 0.3158, 0.933, 0.3538], ["O", 0.4335, 0.9666, 0.8286], ["O", 0.624, 0.8962, 0.1615], ["O", 0.5564, 0.134, 0.4524], ["O", 0.4483, 0.6855, 0.7771], ["O", 0.2641, 0.4317, 0.2001], ["O", 0.7346, 0.2271, 0.335], ["O", 0.6512, 0.3107, 0.5871], ["O", 0.944, 0.9645, 0.682], ["O", 0.8533, 0.8106, 0.3335], ["O", 0.6133, 0.5371, 0.6673], ["Lu", 0.0093, 0.949, 0.8703], ["O", 0.5598, 0.6751, 0.2964], ["Lu", 0.4492, 0.8274, 0.253], ["Lu", 0.4119, 0.5402, 0.3138], ["Lu", 0.6584, 0.0427, 0.2866], ["O", 0.0068, 0.4816, 0.0075], ["O", 0.1827, 0.2872, 0.9298], ["Lu", 0.2027, 0.9998, 0.2147], ["Lu", 0.3983, 0.813, 0.9516], ["O", 0.7528, 0.052, 0.5394], ["O", 0.8107, 0.3626, 0.7525], ["O", 0.2983, 0.7327, 0.5708], ["O", 0.7558, 0.1348, 0.7968], ["O", 0.1165, 0.8146, 0.4451], ["O", 0.3956, 0.3515, 0.6305], ["O", 0.8115, 0.5354, 0.1392], ["Al", 0.485, 0.2317, 0.3591], ["Al", 0.2676, 0.8632, 0.487], ["O", 0.2958, 0.6922, 0.3114], ["O", 0.786, 0.5782, 0.3669], ["Lu", 0.0035, 0.4757, 0.3909], ["O", 0.1864, 0.4987, 0.4747], ["Al", 0.7017, 0.4817, 0.787], ["O", 0.6673, 0.9346, 0.7327], ["Al", 0.1944, 0.6094, 0.5818], ["Al", 0.1434, 0.7356, 0.2998], ["Lu", 0.9343, 0.1968, 0.3051], ["Al", 0.5322, 0.4261, 0.5641], ["O", 0.5382, 0.3797, 0.395], ["O", 0.45, 0.5553, 0.5088], ["O", 0.9237, 0.4905, 0.5683], ["O", 0.9919, 0.76, 0.9053], ["Al", 0.3567, 0.5663, 0.8302], ["O", 0.55, 0.4784, 0.1708], ["O", 0.6125, 0.0465, 0.9837], ["Lu", 0.6211, 0.6536, 0.101], ["Lu", 0.6832, 0.7364, 0.4316], ["O", 0.3826, 0.4431, 0.9131]]}, "run_times": ["r²SCAN and HSE06 on the channel's crystal in our DFT code (8 atoms): 52 s on 16 vCPUs (AMD EPYC).", "melt, quench and vibrations of the glass with PET-MAD, 6 runs (110 atoms): 2,992 to 3,443 s each on 4 vCPUs (AMD EPYC).", "r²SCAN relaxation of the glass in our DFT code, 6 runs (110 atoms): 153 to 963 s each on 16 vCPUs (AMD EPYC, Intel Xeon).", "levels of the glass in our DFT code, once with HSE06 and twice with dielectric-dependent PBE0, 6 runs (110 atoms): 305 to 1,086 s each on 16 vCPUs (AMD EPYC, Intel Xeon).", "melt and quench of the insulator on the channel with PET-MAD, 10 runs (265 atoms): 552 to 3,161 s each on 16 vCPUs (AMD EPYC, Intel Xeon).", "r²SCAN relaxation of the stack in our DFT code, 10 runs (265 atoms): 304 to 1,078 s each on 16 vCPUs (AMD EPYC, Intel Xeon)."]}